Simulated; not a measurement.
{"formula": "Ni5Rh2Pt2", "space_group": "C2/m", "property": "magnetic ground state among collinear orders", "method": {"name": "r²SCAN", "program": "dft", "known_error": "On metals of V to Ni other than oxides and halides in our tests, it told rightly whether a magnet has a net moment or is an antiferromagnet in 82 of 96, made strong magnets' net moments 14% too large on average, and gave moments to 13 of 22 that have no magnetic order. Its competing phases and elements may have used any of our builds. Put on one zero, their energies agreed within 0.13 meV per atom in nine of ten, but about one magnetic run in fifty ended in another state."}, "notes": ["The moments are spins alone, and a site's is that within a sphere whose radius is about 0.4 of its atom's shortest bond.", "A label such as Ni1 counts that element's sites, in the structure's order.", "The values with spin–orbit coupling rest on a further run, with no atom moved and the spins started along c. All the others leave it out.", "Moments that are too large can reverse the polarisation's sign, as they do in iron.", "In our tests r²SCAN made most magnetic metals' net moments too large, a few by over half. A weak moment can be several times too large, and even a large one may not be real.", "The magnetic orders were compared without spin–orbit coupling, which is strong on Rh, and can change which is lowest."], "caution": "Some of these results are doubtful; see the notes after them.", "structure": {"cell": {"a": 10.956, "b": 3.731, "c": 5.815, "beta": 108.29}, "sites": [["Ni", "2a", 0, 0, 0], ["Ni", "4i", 0.222, 0, 0.3238], ["Ni", "4i", 0.3327, 0, 0.0035], ["Rh", "4i", 0.1201, 0, 0.6781], ["Pt", "4i", 0.4389, 0, 0.6745]], "relaxed_in": "r²SCAN", "starting_structure": "a calculated one from the Alexandria database"}, "values": {"magnetic_order": "ferromagnetic", "kind_of_order_is_decided_in_this_method": true, "net_moment_μB_per_formula_unit": 7.08, "magnetisation_T": 0.73, "site_moments_μB": {"Ni1": 0.95, "Ni2": 0.95, "Ni3": 1.01, "Rh": 0.91, "Pt": 0.4}, "spin_polarisation_at_fermi_level_percent": -61, "with_spin_orbit": {"sizes_of_spin_moments_μB": {"Ni": 0.96, "Rh": 0.88, "Pt": 0.38}, "net_spin_moment_μB_per_formula_unit": 6.92}, "without_it_on_the_same_k_points": {"sizes_of_spin_moments_μB": {"Ni": 0.98, "Rh": 0.92, "Pt": 0.4}, "net_spin_moment_μB_per_formula_unit": 7.11}, "list_of_orders": [{"order": "parallel spins", "energy_meV_per_magnetic_atom": 0}, {"order": "no moments", "energy_meV_per_magnetic_atom": 98}]}, "ground_state": {"method": "r²SCAN", "program": "dft", "energy_above_hull_meV_per_atom": 29}, "notes_on_the_results": {"notes": ["By their coarse meshes of k-points, the list's energies can be several meV off.", "The polarisation is averaged over about 0.1 eV, and is negative since it favours the minority spin.", "This is the lowest state found from 13 collinear starts. The list's distances and energies, per Ni or Rh atom, are from rougher runs with fewer k-points, on the structure relaxed from parallel spins. With the two compared states relaxed and with the full k-points, the best other state lies 94 meV per Ni or Rh atom higher."]}}